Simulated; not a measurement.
{"what": "The passage of one Cs atom through monolayer 1H-MoS₂ with O in place of both S atoms of one column.", "series": ["Metals through monolayer 1H-MoS₂ with O in place of both S atoms of one column (the metal changes)", "Cs through openings in monolayer 1H-MoS₂ (the opening changes)"], "method": "Plane-wave PAW DFT in our DFT code, with a smooth cutoff about 540 eV, Gaussian smearing of 0.01 eV, a dipole correction and a search for lower electronic states at each minimum and top. Structures, and every value that names no other method, are from r²SCAN+rVV10 on Γ alone, at its own lattice constant. The values of HSE06+rVV10, rev-vdW-DF2, RPBE are single points at those structures, and not their own minima or saddles. HSE06's rVV10 has our DFT code's own fitted damping. RPBE has no dispersion. Each value under energies includes the change that r²SCAN+rVV10 gave on a Γ-centred 3×3 k-mesh. The periodic cell is neutral, with one guest, and the sheet free-standing, with no substrate, metal film or field. Energies are static, with no zero-point or thermal terms, and with collinear spin and no spin–orbit coupling.", "search": "The learned potential PET-MAD-S 1.6 proposed the structures: it dropped the atom on up to ten spots of each face (or of one, where they're alike) and put it at 16 random places in the sheet, all within 2.4 Å of the defect's middle, and relaxed 3 ways through, of which 2 had their minima relaxed in DFT. The minima and tops given here were then relaxed in r²SCAN+rVV10, with every atom free and the cell fixed, the tops by a climbing elastic band. The atom was also dropped into the widest channel in r²SCAN+rVV10 itself. The path is the lowest over all those hops, which may be joined through copies by symmetry. Hops that looked far lower than the highest weren't climbed. No path was tried on which the atom stays behind in place of one of the sheet's, so a lower route may exist.", "lab_check": "The barriers are unchecked, as we found no measured one for a metal's passage through a known opening. Against related measurements, mostly on supported sheets or bulk crystals, r²SCAN+rVV10 missed two of our marks. Taking a top under the free atom's energy plus 0.3 eV as passable, it gave 4 of 5 reported outcomes (3 of them inferred with DFT's help), but not the only one that was blocked, Au at bilayer silica. For K on graphene it gave a binding 46% (0.46 eV) stronger, and a height just over 7% lower, than those on graphite, against marks of 25% and 7%. It met our marks on 6 bond lengths in graphene's holes (1.2% off on average; 4 are EXAFS fits of N-doped carbon powders) and on adatoms' sites and magnetism (5 of 6 right, but not Co's site).", "known_errors": "The search can miss a lower path or minimum. A second one, with other random starts and twice the effort, moved 5 of 58 random cases' barriers by over 0.1 eV: one down by 0.4 eV (53%), and four up by 8 to 14%. Another learned potential led DFT to a barrier over 0.1 eV lower in 2 of 27 (by 4 to 5%), and to such a deeper minimum in 1 of 28 (by 7% of its binding). Cells about twice as large moved 10 barriers by 0.05 eV on average (1.5% of their mean, but 45% of the smallest), and their binding energies by up to 7%, though the cases that depend most on the k-mesh weren't among them. In 4 cases VASP, on the same structures, differed by up to 0.02 eV in the barrier (at most 8%) and up to 0.13 eV in the binding energy (29% of that one).", "definitions": "A minimum counts if the guest has pulled none of the sheet's atoms from its place and lies within 3.2 Å of the defect's axis, or else only where no other was found. A landing is the lowest such one that an atom dropped from that side relaxed into, which can lie within the sheet, or at which the proposed paths stopped at over 2.1 Å from the middle on that side, if the way from there has the same top. A barrier is the path's top over that landing, so it leaves out the energy to get away again afterwards. The binding energy is the free atom's and the empty sheet's, less that of the deepest minimum that counts, which needn't lie on the path. A height is over the sheet's middle plane, as that lies about the atom. The solid metal is bcc Cs.", "empty_sheet": {"cell": "Mo27S52O2", "unstrained_lattice_constant_A": 3.172, "faces_are_alike": true, "widest_straight_channel_radius_to_the_nuclei_A": 1.77, "cell_moment_muB": {"r²SCAN+rVV10": 0.0, "HSE06+rVV10": 0.0, "rev-vdW-DF2": 0.0, "RPBE": 0.0}, "highest_filled_and_lowest_empty_level_from_the_upper_vacuum_eV": {"r²SCAN+rVV10": [-6.11, -4.48], "HSE06+rVV10": [-6.43, -4.36]}, "about": "This is the lowest form that was found from starts near the plain cut. One whose atoms have hopped to other sites could be lower.", "largest_move_as_the_opening_relaxed_A": 0.16}, "free_atom_moment_muB": {"r²SCAN+rVV10": 1.0, "HSE06+rVV10": 1.0, "rev-vdW-DF2": 1.0, "RPBE": 1.0}, "energies": {"barrier_from_above_eV": {"r²SCAN+rVV10": 12.63, "HSE06+rVV10": 11.49, "rev-vdW-DF2": 12.22, "RPBE": 12.93}, "binding_energy_eV": {"r²SCAN+rVV10": 2.67, "HSE06+rVV10": 2.66, "rev-vdW-DF2": 2.31, "RPBE": 1.74}, "top_over_the_free_atom_eV": {"r²SCAN+rVV10": 9.96, "HSE06+rVV10": 8.83, "rev-vdW-DF2": 9.91, "RPBE": 11.18}, "deepest_minimum_over_the_solid_metal_eV": {"r²SCAN+rVV10": -1.89}, "top_over_the_solid_metal_eV": {"r²SCAN+rVV10": 10.74}, "deepest_minimum_over_an_adatom_on_the_perfect_sheet_eV": {"r²SCAN+rVV10": -0.49, "HSE06+rVV10": -0.49, "rev-vdW-DF2": -0.47, "RPBE": -0.36}, "top_over_an_adatom_on_the_perfect_sheet_eV": {"r²SCAN+rVV10": 12.14, "HSE06+rVV10": 11.0, "rev-vdW-DF2": 11.75, "RPBE": 12.56}}, "agreement": {"barrier_from_above": "The 4 functionals span 1.44 eV (11% of r²SCAN+rVV10's value), and agree on the sign.", "binding_energy": "The 4 functionals span 0.93 eV (35% of r²SCAN+rVV10's value), and agree on the sign.", "top_over_the_free_atom": "The 4 functionals span 2.35 eV (24% of r²SCAN+rVV10's value), and agree on the sign."}, "rates": {"about": "log₁₀ of the passages a second of an atom at the upper landing, by Arrhenius's law with an assumed, and not calculated, attempt frequency of 10¹³ per second. It leaves out getting away on the far side, and the atom's leaving by easier ways.", "at_100_C": {"r²SCAN+rVV10": -157.6, "HSE06+rVV10": -142.2, "rev-vdW-DF2": -152.0, "RPBE": -161.6, "spread_in_decades": 19.4}, "at_400_C": {"r²SCAN+rVV10": -81.6, "HSE06+rVV10": -73.0, "rev-vdW-DF2": -78.5, "RPBE": -83.8, "spread_in_decades": 10.8}}, "landing_from_above": {"height_A": 3.91, "nearest_neighbours_A": {"O": [2.75]}, "guest_hirshfeld_moment_muB": 0.0, "guest_bader_charge_e": 0.92, "largest_move_of_a_sheet_atom_A": 0.02, "cell_moment_muB": {"r²SCAN+rVV10": 1.0, "HSE06+rVV10": 1.0, "rev-vdW-DF2": 1.0, "RPBE": 1.0}, "about_the_moments": "On the finer k-mesh r²SCAN+rVV10 gives the cell 0.56 μB, so these moments, and the splitting of any levels, come partly from the coarser one.", "highest_filled_and_lowest_empty_level_from_the_upper_vacuum_eV": {"r²SCAN+rVV10": [-3.54, -3.46], "HSE06+rVV10": [-3.65, -3.36]}}, "top_of_the_path": {"height_A": -0.0, "nearest_neighbours_A": {"O": [2.4, 2.4], "Mo": [2.45, 2.92, 2.92, 3.36, 3.38], "S": [3.09, 3.09, 3.1, 3.1, 3.49]}, "guest_hirshfeld_moment_muB": 0.07, "guest_bader_charge_e": 0.7, "sheet_bonds_opened": ["Mo–O from 2.06 to 4.67 Å", "Mo–O from 2.06 to 4.67 Å"], "sheet_bonds_made": ["Mo–S from 4.10 to 2.45 Å", "Mo–S from 4.10 to 2.45 Å"], "largest_move_of_a_sheet_atom_A": 1.87, "cell_moment_muB": {"r²SCAN+rVV10": 1.0, "HSE06+rVV10": 1.0, "rev-vdW-DF2": 1.0, "RPBE": 1.0}, "highest_filled_and_lowest_empty_level_from_the_upper_vacuum_eV": {"r²SCAN+rVV10": [-5.43, -4.9], "HSE06+rVV10": [-5.8, -4.79]}, "energy_of_bending_the_sheet_alone_eV": 8.82}, "path": {"about": "From above to below, in r²SCAN+rVV10, without the finer mesh. Energies count from the landing from above, and the images' include the smearing's entropy.", "steps": [{"minimum_eV": 0.0, "height_A": 3.91, "nearest_neighbours_A": {"O": [2.75]}}, {"hop": "climbed", "top_eV": 12.68, "images_height_A": [3.91, 3.7, 3.07, 1.56, -0.0, -1.47, -3.12, -3.71, -3.91], "images_eV": [0.0, 3.01, 5.71, 10.69, 12.68, 10.89, 5.6, 3.26, 0.0], "images_cell_moment_muB": [1.0, 1.0, 1.0, 1.0, 1.0, 1.0, 1.0, 1.0, 1.0]}, {"minimum_eV": 0.0, "height_A": -3.91, "nearest_neighbours_A": {"O": [2.75]}}], "crosses_this_far_from_the_axis_A": 1.1, "higher_paths_tops_eV": [14.25]}, "structures": {"about": "Cartesian positions in Å, from r²SCAN+rVV10, of the guest and of 24 of the sheet's atoms about its way.", "cell": [[14.276, 8.242, 0.0], [-14.276, 8.242, 0.0], [0.0, 0.0, 17.0]], "empty": ["Mo 3.14 -1.81 0.00", "Mo 1.46 0.84 0.00", "S 3.10 0.01 1.55", "S 3.10 0.01 -1.55", "S -4.75 2.74 1.56", "S -4.75 2.74 -1.56", "Mo -1.46 0.84 0.00", "O 0.00 0.00 1.17", "O 0.00 0.00 -1.17", "Mo -3.16 3.63 0.00", "S -1.56 2.68 1.55", "S -1.56 2.68 -1.55", "Mo 0.00 3.63 0.00", "S 1.56 2.68 1.55", "S 1.56 2.68 -1.55", "Mo -3.14 -1.81 0.00", "S -1.54 -2.69 1.55", "S -1.54 -2.69 -1.55", "Mo 0.00 -1.69 0.00", "S 1.54 -2.69 1.55", "S 1.54 -2.69 -1.55", "Mo -4.72 0.92 0.00", "S -3.10 0.01 1.55", "S -3.10 0.01 -1.55"], "landing_from_above": ["Cs -0.06 -0.01 3.90", "Mo 3.15 -1.81 -0.01", "Mo 1.48 0.85 -0.02", "S 3.10 0.01 1.55", "S 3.11 0.02 -1.56", "S -4.75 2.75 1.56", "S -4.75 2.75 -1.55", "Mo -1.47 0.85 -0.02", "O 0.00 0.00 1.16", "O 0.00 0.00 -1.18", "Mo -3.17 3.64 0.00", "S -1.56 2.68 1.54", "S -1.57 2.69 -1.55", "Mo 0.00 3.63 -0.01", "S 1.56 2.68 1.55", "S 1.57 2.69 -1.56", "Mo -3.14 -1.82 -0.01", "S -1.54 -2.69 1.54", "S -1.54 -2.70 -1.56", "Mo 0.00 -1.70 -0.02", "S 1.54 -2.69 1.54", "S 1.54 -2.71 -1.56", "Mo -4.73 0.92 0.00", "S -3.10 0.01 1.54", "S -3.11 0.02 -1.56"], "top_of_the_path": ["Cs -0.97 0.55 0.00", "Mo 3.41 -1.97 0.00", "Mo 1.96 0.60 0.00", "S 3.46 -0.14 1.61", "S 3.46 -0.14 -1.61", "S -4.75 2.74 1.51", "S -4.75 2.74 -1.51", "Mo -3.08 1.78 0.00", "O 0.81 -0.48 1.23", "O 0.81 -0.48 -1.23", "Mo -3.24 4.21 0.00", "S -1.74 3.10 1.57", "S -1.74 3.10 -1.57", "Mo -0.04 3.80 0.00", "S 1.50 2.55 1.50", "S 1.50 2.55 -1.50", "Mo -3.31 -1.87 0.00", "S -1.45 -2.57 1.50", "S -1.45 -2.57 -1.50", "Mo 0.48 -1.99 0.00", "S 1.86 -2.94 1.61", "S 1.86 -2.94 -1.61", "Mo -5.27 0.70 0.00", "S -3.56 -0.04 1.57", "S -3.56 -0.04 -1.57"]}, "run_times": ["relaxation with r²SCAN+rVV10 in our DFT code (3 atoms): 6 s on 8 vCPUs (AMD EPYC).", "starting structures, relaxed by the learned potential PET-MAD-S 1.6 (81 atoms): 46 s on 4 vCPUs (AMD EPYC).", "r²SCAN+rVV10 relaxations in our DFT code, with searches for lower electronic states, 8 runs (81 to 82 atoms): 117 to 1,519 s each on 16 vCPUs (AMD EPYC, Intel Xeon).", "a search for resting places and paths, by the learned potential PET-MAD-S 1.6 (82 atoms): 956 s on 8 vCPUs (AMD EPYC).", "r²SCAN+rVV10 climbing elastic band in our DFT code, with a search for lower electronic states at its top, 2 runs (82 atoms): 2,594 to 4,247 s each on 16 vCPUs (Intel Xeon).", "single points in our DFT code, with searches for lower electronic states, by r²SCAN+rVV10, rev-vdW-DF2, RPBE, 4 runs (1 to 82 atoms): 75 to 2,516 s each on 16 vCPUs (AMD EPYC, Intel Xeon).", "HSE06+rVV10 single point in our DFT code, started from r²SCAN+rVV10's, with searches for lower electronic states, 3 runs (1 to 82 atoms): 16 to 91 s each on one H100.", "single points in our DFT code, with searches for lower electronic states, by r²SCAN+rVV10 (81 atoms): 873 s on 16 vCPUs (Intel Xeon).", "HSE06+rVV10 single point in our DFT code, started from r²SCAN+rVV10's, with searches for lower electronic states (81 atoms): 44 s on one H200.", "r²SCAN+rVV10 relaxation of the solid metal in our DFT code (1 atoms): 62 s on 8 vCPUs (Intel Xeon)."]}